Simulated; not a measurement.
{"formula": "CuNiInF6", "space_group": "P-31c", "property": "lattice thermal conductivity", "of": {"temperature_K": 600}, "method": {"name": "the phonons' Boltzmann equation with three-phonon, four-phonon and isotope scattering but none by electrons or spins, and wave-like tunnelling between branches, on forces from r²SCAN+U", "program": "The DFT code, phono3py 4.13 and FourPhonon 1.3, with our own scripts for the force constants", "known_error": "In our tests near 300 K, some in PBEsol, crystals that were too anharmonic for this method or had imaginary modes came out at 0.3 to 4 times the measured value."}, "notes": ["The crystal is taken as perfectly ordered, and any mixing of its elements on one kind of site, as in a solid solution, would usually lower the conductivity, and greatly if their masses differ widely.", "The supercells' electrons are smeared by 0.2 eV, which weakens any anomaly that comes from the Fermi surface.", "Wavevectors q are in the reciprocal axes of the conventional cell.", "The remaining notes are on the crystal's structure and ground state.", "r²SCAN+U can choose the wrong magnetic order, or give one to a crystal that really has none."], "caution": "Some of these results are doubtful; see the notes after them.", "structure": {"cell": {"a": 5.399, "c": 9.032}, "sites": [["Cu", "2b", 0, 0, 0], ["Ni", "2c", "1/3", "2/3", 0.25], ["In", "2d", "2/3", "1/3", 0.25], ["F", "12i", 0.0114, 0.3552, 0.1313]], "relaxed_in": "r²SCAN+U (U = 2.4 eV on Ni)", "starting_structure": "a calculated one from the Alexandria database"}, "values": {"conductivity_W_per_m_K": null}, "ground_state": {"method": "r²SCAN+U", "program": "dft", "energy_above_hull_meV_per_atom": 136, "magnetic_order": "antiferromagnetic", "kind_of_order_is_decided_in_this_method": false}, "notes_on_the_results": {"notes": ["The conductivity isn't settled, since in displacements as large as thermal motion's at 600 K the cubic forces are 34.0% of the harmonic ones, and we trust force constants of the lattice at rest only up to 30%. The fitted force constants give no imaginary phonon.", "Its phonons' widths are on average 16.9% of their frequencies, counting none as over 100%, where we trust this perturbation theory only up to 8%. Without four-phonon scattering, whose calculated rates are unsure once they are so high, the mean width would be 10.3%. The solution itself came to 0.81 W/(m K), as a mean over directions. That and the figures below may be far off, and count as no values. In our tests, crystals that were too anharmonic mostly came out at 0.4 to 0.9 times their measured conductivities, but CuI at 4 times. The force constants were fitted to the forces in 78 randomly displaced supercells, without the long-range forces of Born charges, which need a gap.", "By direction, the solution came to 0.91 W/(m K) in the plane of a and b, and 0.61 along c.", "The forces are those of the antiferromagnetic state that was calculated, at 0 K. Heat that the spins carry is left out, and so is their scattering of phonons. That scattering would lower the lattice's part, above all where the spins are disordered. In r²SCAN+U the crystal has no gap, or one of under 0.1 eV. Heat that electrons carry, which is most of a good metal's, is left out, and so is their scattering of phonons. In our test, InAs, InSb and black phosphorus, whose calculated gaps are under 0.1 eV, came within 13% of their measured conductivities. Cu, TiC and θ-TaN came within 15% of the lattice's part in published calculations that have that scattering, but W was 4 times as high. Al was about 2 to 3.5 times as high as published even without it. TiN, HfN, TaC and NbC, which were checked for their high values, were 4 to 9 times as high as published lattice parts.", "The heat capacity is 3.16 MJ/(m³ K). In displacements as large as classical thermal motion's, the cubic forces are 34% of the harmonic ones. The strongest bonds set that figure, which says little of a loosely held atom. Over all the modes, most of which carry little heat, the phonons' widths are on average 16.9% of their frequencies, and would be 10.3% without four-phonon scattering. Four-phonon collisions make 34% of the scattering of those that carry the heat.", "Half of the heat is carried by phonons below 53 cm⁻¹, and nine tenths below 227, in a spectrum that reaches 449 and whose widest gap runs from 302 to 332. Half is carried by free paths of over 1.3 nm, in modes that hold 2.6% of the heat capacity. Half is carried by phonons that are faster than 1.7 km/s, and half by those that live longer than 0.65 ps. These medians follow whichever modes still carry the heat, so more scattering can raise them.", "By frequency, in steps of 50 cm⁻¹ from zero, the shares of the heat are 46, 25, 10, 7, 3, 2, 1 and 3%, with 2% above 400. By branch, counted from the lowest at each wavevector, the first 6 carry 12, 19, 9, 10, 12 and 7%, and the other 48 together 31%.", "These are the 8 modes with the largest shares of the heat on this mesh of 405 wavevectors, each with its number of equivalent wavevectors, its frequency, speed and lifetime, and their joint share: branch 5 at q = (1/9, 0, 1/5), ×12, 43 cm⁻¹, 3.9 km/s, 1.0 ps, 4.4%; branch 2 at q = (1/9, 0, 1/5), ×12, 19 cm⁻¹, 1.9 km/s, 2.9 ps, 2.6%; branch 2 at q = (1/9, 0, 0), ×6, 16 cm⁻¹, 2.0 km/s, 4.2 ps, 2.6%; branch 4 at q = (1/9, 0, 0), ×6, 37 cm⁻¹, 4.4 km/s, 0.71 ps, 2.2%; branch 6 at q = (1/9, 1/9, 0), ×6, 65 cm⁻¹, 4.2 km/s, 0.91 ps, 1.9%; branch 1 at q = (1/9, 0, 1/5), ×12, 16 cm⁻¹, 2.3 km/s, 1.2 ps, 1.8%; branch 6 at q = (2/9, 0, 1/5), ×12, 75 cm⁻¹, 3.6 km/s, 0.60 ps, 1.6%; branch 3 at q = (1/9, 0, 2/5), ×12, 29 cm⁻¹, 1.9 km/s, 2.0 ps, 1.6%. The modes nearest Γ also stand for the longer waves that the mesh misses, so their shares, and those of the lowest frequencies, depend on the mesh. The four-phonon rates are sampled at random, so the lifetime and share of a mode that is scattered mostly that way can be far off.", "It would be 25% higher without four-phonon scattering, the same with one isotope of each element, and 1% lower by relaxation times, which treat every collision as resisting the flow. Tunnelling between modes gives 61% of it, or 0.49 W/(m K), which is left out of the shares of the heat above. Our own correction for the longest sound waves, which phono3py's mesh samples poorly, gives 3% of the conductivity. In grains of 100 nm, whose walls scatter every phonon, it is 0.80 W/(m K), or 99% as much. That includes 0.50 W/(m K) of tunnelling, which was calculated again with the walls' scattering added to the modes' widths. Of the heat in those grains, tunnelling aside, half is carried below 54 cm⁻¹ and nine tenths below 229, and the lowest three branches carry 39%. With tunnelling, the conductivity within such a grain is 0.90 W/(m K) along a, 0.90 along b and 0.61 along c. Tunnelling isn't calculated again for the mean values without four-phonon scattering and with one isotope of each element, but is held at 0.49 W/(m K).", "By the fitted force constants, the lowest optical mode at Γ is 24 cm⁻¹, moving the atoms mostly perpendicular to c, with 42% of its kinetic energy on F, 37% on In and 20% on Ni; and the lowest mode of the waves that double the cell, at A, is 17 cm⁻¹, moving the atoms mostly perpendicular to c, with 36% of its kinetic energy on F, 34% on In, 18% on Ni and 12% on Cu. Under 40 cm⁻¹ the fit can be off by tens of cm⁻¹, and can hide a weak instability. A mode can be low because its atoms are heavy, so these shares needn't show which atom is held most loosely.", "At 600 K its phonons are strongly damped. Heat then also shifts their frequencies, which is left out, and can change the value by a third or more.", "In its harmonic spectrum, by frozen waves, a mode at Γ or on the zone's boundary is too soft, beside the calculation's noise, to be sure of its frequency or that it's real.", "The remaining notes are on the crystal's structure and ground state.", "The magnetic order is undecided, since the lowest states are too close to rank with confidence.", "The crystal comes out as a metal with its U, which suits insulators: a U favours moments, and an order of charges or orbitals that would open a gap can be missed."]}, "run_times": {"this_property": ["Drawing of randomly displaced supercells: 3 s on 4 vCPUs (Intel Xeon).", "r²SCAN+U single point, 82 runs (spin-polarised): from 52 s (54 atoms, 3×3×3 k-mesh) to 15 min (90 atoms, 18 k-points) on 16 vCPUs, summing to 3.9 h.", "phono3py and FourPhonon, phonon Boltzmann transport with three-phonon scattering and randomly sampled four-phonon processes, after a fit of force constants to given forces (18 atoms, 405 three-phonon q-points): 3.5 min on 16 vCPUs (Intel Xeon).", "Together these used 63 vCPU-hours."]}}